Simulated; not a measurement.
{"formula": "SnP2S6", "space_group": "R3", "property": "the band gap as a Kohn–Sham gap plus an explicit derivative discontinuity", "method": {"name": "the GLLB-SC potential, starting from the crystal as relaxed in r²SCAN+rVV10", "program": "GPAW 26.7.0", "run_in": "GLLB-SC", "in_general": "Kuisma and colleagues' potential (2010) models exact exchange, and jumps when an electron is added. It runs self-consistently on the ground state's structure, in any antiferromagnetic order, without spin–orbit coupling. Against measured gaps (Tran and Blaha's list, 2017), at measured cells, ours err by 0.35 eV without bias for 29 common s–p semiconductors. They average 0.8 eV too high for 19 wide-gap insulators, and 0.9 too low for four copper(I) compounds. GPAW gives the levels and the discontinuity, and our own scripts find the band edges. Any check in JDFTx uses pseudopotentials from an atomic solver of our own, since it can't read GPAW's files."}, "structure": {"cell": {"a": 6.017, "c": 19.484}, "sites": [["Sn", "3a", 0, 0, 0], ["P", "3a", 0, 0, 0.2757], ["P", "3a", 0, 0, 0.3896], ["S", "9b", 0.0122, 0.3393, 0.0845], ["S", "9b", 0.0132, 0.676, 0.9148]], "relaxed_in": "r²SCAN+rVV10", "starting_structure": "a calculated one from the Materials Project"}, "values": {"band_gap_in_GLLB-SC_in_eV": 2.47, "excess_of_the_least_direct_gap_over_the_band_gap_in_GLLB-SC_in_eV": 0.18}, "notes_on_the_results": {"notes": ["Band gap in GLLB-SC, by GPAW, on the structure that r²SCAN+rVV10 gave: 2.47 eV, indirect, from a point near k = (0.34, 0.34, 0) to Γ. The least direct gap is 2.65 eV, at a point near k = (0.66, −0.35, 0.01). Here k is in the reciprocal axes of the conventional cell.", "The Kohn–Sham levels lie 1.73 eV apart, and the derivative discontinuity raises the empty ones by 0.74 eV.", "Band gap in r²SCAN+rVV10 itself, by our DFT code in the ground state: 1.56 eV, indirect, from a point near k = (0.68, −0.34, 0.25) to Γ."]}, "run_times": {"this_calculation": ["GPAW, GLLB-SC ground state and band-edge search (9 atoms, 4×4×4 k-mesh): 2.5 min on 16 vCPUs (Intel Xeon)."]}}